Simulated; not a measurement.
{"formula": "Mg4In2Bi", "space_group": "Cmcm", "property": "orbital make-up of the electronic states", "method": {"name": "r²SCAN, with Löwdin's projections of the states", "program": "our DFT code", "known_error": "In our tests on 61 crystals, our DFT code and VASP agreed within 0.05 eV on a centre and 1 point on a share nine times in ten, but another choice of orbitals often changes a share by 10 to 60% of itself, and typically moves a centre by 0.1 eV, or by 0.3 for an early metal's d and 0.7 for a metal's p."}, "notes": ["Our DFT code projects the states on free atoms' orbitals, made orthogonal by Löwdin's method, and our own script averages over energy, so counts and shares are approximate.", "A shell's centre is the mean energy of the middle 80% of its filled states, over all its element's atoms, and its marks are the means around their 10% and 90% points. Its count includes its share of the bonds, so a formally empty shell has one too.", "Energies are from the Fermi level, and states are counted down to −17 eV. A shell may have gaps between its marks, so its centre is a mean and needn't be a level. Weight in a distant band can pull a mark far out, and the centre too.", "Densities of states are of both spins, and are converged to about 5%, except beside narrow peaks and in dips. Those at the Fermi level are averaged over about 0.1 eV, so beside a steep edge they take in its tail.", "The rest of the states lies in shells that aren't named, such as most elements' outer s, or in no orbital, as between the atoms. Most metals' empty p shells aren't projected on, so their neighbours' counts and shares take in part of that weight.", "These states are calculated without spin–orbit coupling, which would split Bi 6p and In 5p."], "structure": {"cell": {"a": 3.443, "b": 13.707, "c": 14.947}, "sites": [["Mg", "4a", 0, 0, 0], ["Mg", "4c", 0, 0.3361, 0.25], ["Mg", "8f", 0, 0.3289, 0.6442], ["In", "8f", 0, 0.3276, 0.0537], ["Bi", "4c", 0, 0.0269, 0.25]], "relaxed_in": "r²SCAN", "starting_structure": "a calculated one from the Alexandria database"}, "values": {"filled_shells": {"In 5s": {"electrons_per_atom": 1.5, "centre_eV": -5.35, "lower_mark_eV": -8.3, "upper_mark_eV": -1.6}, "In 5p": {"electrons_per_atom": 2.9, "centre_eV": -2.63, "lower_mark_eV": -6.2, "upper_mark_eV": -0.5}, "Bi 6s": {"electrons_per_atom": 1.9, "centre_eV": -11.07, "lower_mark_eV": -12.0, "upper_mark_eV": -6.8}, "Bi 6p": {"electrons_per_atom": 4.2, "centre_eV": -2.7, "lower_mark_eV": -4.9, "upper_mark_eV": -0.8}}, "states_at_the_fermi_level_per_eV_per_atom": 0.37, "mean_states_per_eV_per_atom_in_ranges_from_the_fermi_level": {"−1.5 to 0 eV": 0.4, "−0.3 to 0 eV": 0.38, "0 to 0.3 eV": 0.35, "0 to 1.5 eV": 0.35}, "shares_at_the_fermi_level_percent": {"In 5p": 37, "Bi 6p": 17, "In 5s": 8, "Bi 6s": 1, "the rest": 38}, "states_at_the_fermi_level_per_eV_per_atom_of_its_element": {"In 5s": 0.097, "In 5p": 0.47, "Bi 6s": 0.024, "Bi 6p": 0.43}}, "ground_state": {"method": "r²SCAN", "program": "our DFT code", "energy_above_hull_meV_per_atom": 127, "magnetic_order": "none"}, "notes_on_the_results": {"notes": ["Within 1.5 eV of the Fermi level the density of states, per eV and atom and averaged over about 0.1 eV, is highest (0.46) at the lower end of that range. Within 1.5 eV of the Fermi level it is lowest (0.28) at +0.50 eV."]}, "run_times": {"this_property": ["Our DFT code, r²SCAN single point with density of states (14 atoms, 363 k-points, 2,000-point k-mesh for the density of states): 63 s on 16 vCPUs (AMD EPYC)."]}}